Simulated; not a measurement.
{"formula": "Tl4CeS4", "space_group": "C2/m", "property": "refractive index and optical absorption", "method": {"name": "r²SCAN+rVV10 by independent particles, moved to HSE06's gap, without excitons, local fields, phonons or spin–orbit coupling", "program": "dft", "known_error": "In our tests on 54 crystals with direct gaps over 1.2 eV, it missed the refractive index measured below the gap by 3% on average, while Abbe numbers were about a quarter too high, and absorption near the edge was often only half the measured."}, "notes": ["The onsets share the error of HSE06's gap. In our three tests on gaps that end in an empty f level, HSE06 without spin–orbit coupling lay 0 to 1.1 eV above the measured optical gap.", "Coordinates of k are in the reciprocal axes of the conventional cell.", "The remaining notes are on the crystal's structure and ground state.", "r²SCAN leaves the 4f electron of trivalent Ce at the Fermi level, which can make an insulator a metal. A partly filled 4f shell has several states in r²SCAN, and a calculation can end in one that is up to 0.1 eV per atom above the lowest.", "Without spin–orbit coupling, a narrow gap in r²SCAN+rVV10 of a compound of Sb, Te, Hg or Tl can be too wide as well as too narrow.", "With spin–orbit coupling a gap in r²SCAN+rVV10 is usually too narrow, so it needn't be nearer the real one than the gap without."], "caution": "Some of these results are doubtful; see the notes after them.", "values": {"refractive_index_at_long_wavelengths": 2.85, "electronic_permittivity": 8.14, "refractive_index_at_589_nm": 3.29, "refractive_index_at_589_nm_by_polarisation": {"along b": 3.24, "nearly perpendicular to the ab plane": 3.29, "at 10° from a": 3.33}, "birefringence_at_long_wavelengths": 0.056, "birefringence_at_589_nm": 0.095, "abbe_number": null, "onset_of_direct_absorption_at_1_per_μm_eV": 1.93, "onset_above_band_gap_eV": 0.5, "onset_of_direct_absorption_at_10_per_μm_eV": 2.48, "direct_absorption_at_589_nm_per_μm": 2.8, "efficiency_of_an_ideal_solar_cell_0.5_μm_thick_by_direct_absorption_percent": 17.9}, "structure": {"cell": {"a": 13.709, "b": 4.127, "c": 10.337, "beta": 121.16}, "sites": [["Tl", "4i", 0.1892, 0, 0.763], ["Tl", "4i", 0.4165, 0, 0.5996], ["Ce", "2a", 0, 0, 0], ["S", "4i", 0.1712, 0, 0.2917], ["S", "4i", 0.3948, 0, 0.058]], "relaxed_in": "r²SCAN+rVV10", "starting_structure": "a calculated one from the Alexandria database"}, "ground_state": {"method": "r²SCAN+rVV10", "program": "dft", "energy_above_hull_meV_per_atom": 0, "magnetic_order": "none"}, "notes_on_the_results": {"notes": ["Every transition is moved up by 0.92 eV, which makes the least direct gap 1.72 eV, as in HSE06. The band gap in HSE06 is 1.43 eV, and without phonons nothing is absorbed between the two.", "The transition across r²SCAN+rVV10's least direct gap, at a point near k = (0.07, 0, 0.37), is forbidden or nearly so: its Kane energy 2|p|²/m is under 0.01 eV. The first transition at that point whose mean Kane energy is 1 eV or more lies 2.04 eV higher.", "Some polarisation reaches 1 per μm at 1.86 eV, and at 2.00 eV all of them do, a spread of 0.14 eV. The first polarisation lies along b and the last nearly perpendicular to the bc plane, 90° apart.", "Up to 9 eV, the mean ε₂, smoothed by 0.1 eV, has a peak of 15 at 4.8 eV.", "Light of 589 nm lies above the direct gap, so the index there is the real part of a complex one, which we haven't tested and which can change fast with the wavelength. The mean index rises by 0.2377 from 656 to 486 nm, for an Abbe number of 9.6, which doesn't count, since the crystal absorbs at or near those wavelengths.", "Sunlight (AM1.5G) offers 31.7 mA/cm² above the band gap of 1.43 eV, of which a film 500 nm thick on a mirror, with no reflection at its front, absorbs 17.4 by direct transitions. With only the radiative loss of a perfect absorber with that gap, a film's efficiency would be 17.9%. That is as uncertain as the absorption near the edge.", "The shift exceeds the gap that it corrects, so the strength of the absorption near the edge is uncertain. Local fields would lower the index and the absorption most for light polarised perpendicular to its layers. In our tests on four layered semiconductors, that index less the one within the layers was 0.2 to 0.6 too high, so a large birefringence may be half the real one, and a small one many times too small or of the wrong sign. If p, d or f levels of Tl form a band edge, spin–orbit coupling mixes them, which can brighten a weak or forbidden transition, though not one that parity forbids, and can shrink the spread between polarisations. r²SCAN+rVV10 misplaces the f levels of Ce, so the transitions from or to them are unreliable.", "Spin–orbit coupling, which is left out, narrows the least direct gap by 0.18 eV, and may move the onsets by as much. The absorption at 589 nm could then be much stronger.", "The remaining notes are on the crystal's structure and ground state.", "Its Ce comes out tetravalent, with no moment, which is doubtful in a compound without N, O, F or Cl: in our tests Ce was trivalent in all 30 such compounds that had a gap and a measured structure, though most of their formulas ask for that. So the real crystal, if it exists, may have moments on Ce, and then a narrower gap or none, whatever the method's usual error."]}, "run_times": {"this_property": ["HSE06 single point with band energies (9 atoms, 81 k-points, bands at 9 k-points): 5.1 min on 16 vCPUs (Intel Xeon).", "r²SCAN+rVV10 single point with independent-particle optics (9 atoms, 144 k-points, 101 bands, k·p interpolation between the k-points): 82 s on 4 vCPUs (Intel Xeon).", "r²SCAN+rVV10 single point with independent-particle optics (9 atoms, 144 k-points, 1 k-point for the optics, 27 empty bands): 57 s on 4 vCPUs (Intel Xeon).", "Together these used 91 vCPU-minutes."]}}